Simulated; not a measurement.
{"formula": "Na5Gd4Si4O16F", "space_group": "I-4", "property": "effective masses", "method": {"name": "r²SCAN without spin–orbit coupling or phonons, as the bare bands' conductivity masses, averaged over each edge's carriers at 300 K", "program": "The DFT code and BoltzTraP2 26.3.1", "known_error": "We have no test on magnets or on bands as narrow as its electrons' and holes', whose masses depend strongly on the functional, and whose real carriers often hop as small polarons."}, "notes": ["A carrier's mass is the harmonic mean over directions.", "The distance to the next band is the least at one k-point, among the states within 0.1 eV of the edge.", "Spin–orbit coupling on its heavy atoms can change the masses markedly.", "The moments are held in their order, which a real crystal may have lost at 300 K. Another order, even of nearly the same energy, can halve or double a heavy mass.", "Values are capped at 50 mₑ. A heavier mass is only rough, and the interpolation's noise can make it far too light.", "Coordinates of k are in the reciprocal axes of the conventional cell.", "The remaining notes are on the crystal's structure and ground state.", "The gap in r²SCAN is typically 20 to 30% too narrow, by our tests.", "r²SCAN can choose the wrong magnetic order, or give one to a crystal that really has none."], "caution": "Some of these results are doubtful; see the notes after them.", "structure": {"cell": {"a": 11.689, "c": 5.439}, "sites": [["Na", "2a", 0, 0, 0], ["Na", "8g", 0.0889, 0.3943, 0.4875], ["Gd", "8g", 0.1159, 0.8169, 0.4768], ["Si", "8g", 0.1031, 0.2474, 0.9893], ["O", "8g", 0.0345, 0.2101, 0.7413], ["O", "8g", 0.0482, 0.1851, 0.2287], ["O", "8g", 0.1079, 0.386, 0.0217], ["O", "8g", 0.2032, 0.7658, 0.062], ["F", "2b", 0, 0, 0.5]], "relaxed_in": "r²SCAN", "starting_structure": "a calculated one from the Materials Project"}, "values": {"electron_mass_mₑ": "over 50", "electron_masses_by_direction_mₑ": {"in the ab plane": "over 50", "along c": "over 50"}, "electron_density_of_states_mass_mₑ": 48, "effective_density_of_conduction_states_at_300_K_per_cm3": 8.4e+21, "conduction_bottom_at": "zone-boundary point k = (1, 0, 0)", "distance_to_the_next_conduction_band_of_its_spin_eV": 0.0, "hole_mass_mₑ": 12, "hole_masses_by_direction_mₑ": {"in the ab plane": 24, "along c": 5.8}, "hole_density_of_states_mass_mₑ": 13, "effective_density_of_valence_states_at_300_K_per_cm3": 1.1e+21, "valence_top_at": "near k = (0, 0, 0.17)", "distance_to_the_next_valence_band_of_its_spin_eV": 0.01}, "ground_state": {"method": "r²SCAN", "program": "dft", "energy_above_hull_meV_per_atom": 0, "magnetic_order": "antiferromagnetic", "kind_of_order_is_decided_in_this_method": false}, "notes_on_the_results": {"notes": ["Electrons, whose edge lies at the zone-boundary point k = (1, 0, 0): 730 mₑ in the ab plane and 150 along c, with a harmonic mean of 320. Their density-of-states mass, with all bands and valleys, is 48.1 mₑ. At the edge's own wavevector, the next band of its spin lies 0.02 eV higher. Among the states within 0.1 eV of the edge, that vertical distance falls to zero.", "HSE06 puts the conduction bottom at Γ, so the electrons' masses may differ from these.", "The conduction bottom is probably gadolinium's empty 4f level, as it chiefly was in 161 of the 162 similar crystals with such heavy electrons whose edges we analysed. The electrons' masses then depend strongly on where that level falls, and in one repeat a second code's was nearly three times as heavy.", "The remaining notes are on the crystal's structure and ground state.", "The magnetic order is undecided, since the lowest states are too close to rank with confidence."]}, "run_times": {"this_property": ["r²SCAN single point with band energies, 8 runs (30 atoms, 160 k-points, spin-polarised): from 68 s (bands at 50 k-points) to 3.0 min (bands at 160 k-points) on 16 vCPUs (AMD EPYC), summing to 18 min.", "BoltzTraP2, band interpolation and Boltzmann transport (30 atoms, 48 bands, 306 irreducible k-points): 14 s on 4 vCPUs (AMD EPYC).", "Together these used 4.8 vCPU-hours."]}}